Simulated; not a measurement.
{"property": "formation energy and charge levels of a defect in a 2D semiconductor or insulator", "host": "monolayer WS₂ (2H)", "formula": "WS2", "defect": "C on a site of S beside a vacancy on a site of S across the layer", "symbol": "C_S–v_S(across)", "series": ["Atoms on a site of S, beside a vacancy on a site of S across the layer, in monolayer WS₂, with what is put in changing", "Monolayers with C on the site of an anion beside a vacancy on the site of an anion across the layer, with the host changing"], "method": "Plane-wave PAW DFT in our DFT code, on a free-standing monolayer that repeats only in its plane, with no symmetry and no vibrations. r²SCAN+rVV10 made 68 rough relaxations in a cell of 48 sites at one k-point, from different sites, remade bonds, random moves and net spins, and from the lowest neutral shapes among 120 relaxations in the learned potential PET-MAD and in another. r²SCAN+rVV10 relaxed the lowest few at each charge in the main cell of 108 sites at Γ, and HSE06, which has no dispersion here, relaxed the lowest few of those, and each charge's shape at the next. r²SCAN+rVV10 also tried HSE06's lowest. rev-vdW-DF2 relaxed only r²SCAN+rVV10's lowest, or failing that HSE06's. Each of these three functionals has its own lattice, which is held. Forces were brought under 0.025 eV/Å. The charges from −2 to +2 were tried. The screened hybrid is a single point on HSE06's structure. It is r²SCAN with a share of exact exchange that follows the sheet's calculated screening, from 7% at short range to 100% at long range. Spin–orbit coupling is only in the values that name it, which are single points with any moment along the normal. Each listed charge's lowest state in the main cell was tested by our DFT code's search for lower electronic states. A charged cell is corrected to a lone defect by our own form of the dielectric-slab correction (after Komsa and others, Phys. Rev. X 4, 031044), with r²SCAN+rVV10's static polarisabilities and the far atoms' potentials.", "lab_check_and_known_error": "This kind missed its lab check for levels, sites and ionisation energies, and passed it for the type of doping. The levels were measured by tunnelling in Mo and W dichalcogenides on substrates, while these sheets are free, and are themselves uncertain by 0.1 to 0.35 eV. With spin–orbit shifts added, HSE06's one-electron levels missed 21 measured depths by 0.30 eV on average (14% of the gap, against a mark of 10%), mostly by being shallower, and ordered 87% of clearly different pairs rightly. Its charge transition levels missed 12 by 0.29 eV (15%), the screened hybrid's by 0.27 (14%), and both ordered only 55% rightly. HSE06 had the measured type of doping in 24 of 26 cases, and the site, shape or spin in 10 of 14, some of them measured on thicker crystals, and two hosts' ionisation energies missed by 3% on average. Before doubtful measurements were set aside those were 25 of 29, 10 of 15 and, for three hosts, 6%. No formation energy was checked against a measurement. In r²SCAN+rVV10, and mostly in Mo and W dichalcogenides, a cell about twice as large moved formation energies and levels by 0.02 eV on average (under 1% of the mean energy or gap), though a shallow carrier's can move by 0.2. In that functional VASP repeated 49 formation energies to 0.02 eV on average (0.7% of their mean size), and 99 levels to under 0.01 eV (0.3% of the gap). In 59 cases from across this kind, a search with three times the starts found an HSE06 state that was over 0.1 eV lower (4% of a typical gap) at 10 of 195 charges, by up to 0.85 eV, though at none in a Mo or W dichalcogenide.", "definitions": "A defect counts as named while its guests stay near their sites and no other atom leaves its own by most of a bond. Other defects of the same atoms, such as swaps, weren't searched in full. Charge transition levels are thermodynamic, between the lowest shapes and spins found at each charge, and include the weakly screened energy of charging a sheet in vacuum. Of the band gaps, only the screened hybrid's and G₀W₀'s have that energy too, so a level just beyond another method's edge (a negative depth) can be inside a free sheet's gap. The screened hybrid's depths can be a few tenths of an eV too large, as its gap is mostly wider than G₀W₀'s and lacks spin–orbit coupling. A substrate or a dielectric would narrow the gap, and make donors and acceptors shallower. A carrier spreads over the cell if its mean weight on the outer half of the atoms is over 60% of that on all. A charge that is only such a carrier isn't counted, and a method that doesn't hold a charge has no value for its levels. A defect that is positive at mid-gap acts as a donor, and one that is negative as an acceptor, while a neutral one may still be a deep trap. There two charges are given where a level lies within 0.1 eV, and a neutral defect's spread carrier counts as given up. The screening length is 2π times the in-plane polarisability. One-electron levels are Kohn–Sham eigenvalues above that method's valence band, aligned by the far atoms with no charge correction. They're among the ten bands on either side of the last filled one, less those that spread over the cell. Without spin or spin–orbit coupling each holds two electrons. HSE06's solid reservoirs have r²SCAN+rVV10's cells, which are scaled to its own minimum unless they hold layers, chains or molecules. In a limit that is rich in one of the host's elements, the monolayer sets the other's, and no further compound is considered. A method in which the monolayer is unstable against its elements has no such limits. Heights count from the bent sheet, and nearest atoms are in Å from the defect's middle, with z along the normal. Moments are Hirshfeld's. A small v is a vacancy.", "notes": ["In HSE06 the level to the charge +2 lies well inside the valence band, and isn't listed.", "In HSE06 the level to the charge -2 lies well inside the conduction band, and isn't listed.", "In the screened hybrid the charge +1 is stable over less than 0.15 eV, which is within the method's error."], "host_values": {"lattice_constants_Å": {"HSE06": [3.159], "r²SCAN+rVV10": [3.17], "rev-vdW-DF2": [3.173]}, "bonds_in_HSE06_Å": {"W–S": [2.4]}, "band_gap_eV": {"HSE06": 2.36, "screened hybrid": 2.93, "r²SCAN+rVV10": 1.97, "rev-vdW-DF2": 1.86, "r²SCAN+rVV10 with spin–orbit coupling": 1.71, "G₀W₀ from r²SCAN, on HSE06's structure": 2.7}, "valence_band_from_the_vacuum_eV": {"HSE06": -6.11, "screened hybrid": -6.43, "r²SCAN+rVV10": -5.95, "rev-vdW-DF2": -5.93, "r²SCAN+rVV10 with spin–orbit coupling": -5.72}, "static_screening_length_in_r²SCAN+rVV10_Å": 37.7, "formation_energy_eV_per_formula_unit": {"HSE06": -2.74, "r²SCAN+rVV10": -2.55, "rev-vdW-DF2": -2.49}}, "formation_energy_when_neutral_eV": {"from graphite and α-S": {"HSE06": 5.74, "r²SCAN+rVV10": 5.68, "rev-vdW-DF2": 5.52}, "on the two limits": "They are lower bounds, since a guest's own compounds with the host's elements may form first, which can raise them by several eV.", "W-rich, with C from graphite": {"HSE06": 3.0, "r²SCAN+rVV10": 3.13, "rev-vdW-DF2": 3.03}, "S-rich, with C from graphite": {"HSE06": 5.74, "r²SCAN+rVV10": 5.68, "rev-vdW-DF2": 5.52}}, "energy_to_part_it_into_its_two_neutral_defects_eV": {"HSE06": 1.28, "r²SCAN+rVV10": 1.22, "rev-vdW-DF2": 1.08}, "charge_with_the_Fermi_level_at_mid_gap": {"HSE06": "0", "screened hybrid": "0", "r²SCAN+rVV10": "0", "rev-vdW-DF2": "0"}, "charges_stable_within_the_gap": {"HSE06": [0, -1], "screened hybrid": [1, 0, -1]}, "charge_transition_levels": [{"transition": "(+1/0)", "from_the_vacuum_eV": {"HSE06": -6.33, "screened hybrid": -6.3, "r²SCAN+rVV10": -6.23, "rev-vdW-DF2": -6.25}, "above_the_valence_band_eV": {"HSE06": -0.21, "screened hybrid": 0.13, "r²SCAN+rVV10": -0.27, "rev-vdW-DF2": -0.32}, "below_the_conduction_band_eV": {"HSE06": 2.57, "screened hybrid": 2.8, "r²SCAN+rVV10": 2.25, "rev-vdW-DF2": 2.18}}, {"transition": "(0/-1)", "from_the_vacuum_eV": {"HSE06": -4.17, "screened hybrid": -4.21, "r²SCAN+rVV10": -4.21, "rev-vdW-DF2": -4.24, "r²SCAN+rVV10 with spin–orbit coupling": -4.21}, "above_the_valence_band_eV": {"HSE06": 1.94, "screened hybrid": 2.23, "r²SCAN+rVV10": 1.74, "rev-vdW-DF2": 1.69, "r²SCAN+rVV10 with spin–orbit coupling": 1.51}, "below_the_conduction_band_eV": {"HSE06": 0.42, "screened hybrid": 0.7, "r²SCAN+rVV10": 0.23, "rev-vdW-DF2": 0.17, "r²SCAN+rVV10 with spin–orbit coupling": 0.2}}], "agreement_of_the_methods": "HSE06, r²SCAN+rVV10 and rev-vdW-DF2 agree on the sign of the formation energy from the elements, and span 0.22 eV, or 4% of the largest. HSE06, screened hybrid, r²SCAN+rVV10 and rev-vdW-DF2 agree on its charge at mid-gap. From the vacuum, the 4 functionals' (+1/0) levels span 0.10 eV, or 4% of HSE06's gap. From the vacuum, the 4 functionals' (0/-1) levels span 0.07 eV, or 3% of HSE06's gap.", "states": [{"charge": 1, "method": "HSE06", "net_spin_μB": 1, "structure": "One C lies 0.96 Å inwards and 0.06 Å sideways from a site of S, with 3 W at 1.94 (×2) and 1.99 Å. A site of S is empty, and around it W–W is 3.18, 3.21 and 3.30 Å, against 3.16 Å in the perfect sheet. The two sites are 3.12 Å apart, one above the other.", "largest_moments_μB": ["W 0.22", "W 0.14", "W 0.13", "W 0.10"], "Bader_charges_e": ["C -1.37"], "one_electron_levels_in_the_gap_eV": {"HSE06": ["1.52: up, empty, 67% on W, 30% on S", "1.68: up, empty, 67% on W, 30% on S", "0.41: down, empty, 63% on W, 30% on S, 7% on C", "1.58: down, empty, 67% on W, 30% on S", "1.77: down, empty, 67% on W, 30% on S"]}, "charge_correction_eV": 0.78, "nearest_atoms": ["C -0.02 -0.02 0.61", "W 0.06 -1.86 0.01", "W -1.57 1.00 0.02", "W 1.61 0.95 0.03", "S 3.14 0.02 -1.55", "S -3.09 0.03 -1.55", "S -1.54 -2.69 -1.56", "S 3.15 0.04 1.57", "S -3.10 0.05 1.57", "S 1.59 2.73 -1.55", "S -1.52 -2.71 1.57", "S 1.60 2.73 1.58", "S -1.54 2.76 -1.57", "S 1.61 -2.71 -1.58", "S 1.58 -2.73 1.59", "S -1.57 2.75 1.59", "W -3.12 -1.80 0.02", "W 3.16 -1.80 0.01", "W 0.02 3.65 0.01"]}, {"charge": 0, "method": "HSE06", "net_spin_μB": 0, "structure": "One C lies 0.85 Å inwards from a site of S, with 3 W at 1.96 Å. A site of S is empty, and around it W–W is 3.17 Å, against 3.16 Å in the perfect sheet. The two sites are 3.12 Å apart, one above the other.", "Bader_charges_e": ["C -1.34"], "one_electron_levels_in_the_gap_eV": {"HSE06": ["1.89 (×2): empty, 67% on W, 30% on S"], "r²SCAN+rVV10 with spin–orbit coupling": ["1.17 (×2): empty", "1.29 (×2): empty"]}, "nearest_atoms": ["C 0.00 0.00 0.72", "W 0.00 -1.83 0.01", "W -1.59 0.92 0.01", "W 1.59 0.92 0.01", "S -1.59 2.70 1.57", "S -1.56 2.71 -1.56", "S 1.57 -2.71 -1.56", "S 3.13 0.00 -1.56", "S 1.58 2.70 1.57", "S 1.56 2.71 -1.56", "S -3.13 0.00 -1.56", "S -1.57 -2.71 -1.56", "S 1.54 -2.72 1.57", "S 3.13 0.02 1.57", "S -3.13 0.02 1.57", "S -1.54 -2.72 1.57", "W 3.13 -1.81 0.01", "W 0.00 3.62 0.01", "W -3.13 -1.81 0.01"]}, {"charge": -1, "method": "HSE06", "net_spin_μB": 1, "structure": "One C lies 0.84 Å inwards from a site of S, with 3 W at 1.97 Å. A site of S is empty, and around it W–W is 3.13, 3.15 and 3.27 Å, against 3.16 Å in the perfect sheet. The two sites are 3.12 Å apart, one above the other.", "largest_moments_μB": ["W 0.45", "W 0.41", "W -0.05"], "Bader_charges_e": ["C -1.33"], "one_electron_levels_in_the_gap_eV": {"HSE06": ["0.10: up, filled, 67% on W, 29% on S", "0.25: up, filled, 64% on W, 30% on S, 6% on C", "1.24: up, filled, 67% on W, 30% on S", "2.18: up, empty, 70% on W, 28% on S", "0.05: down, filled, 61% on W, 38% on S", "0.17: down, filled, 65% on W, 29% on S, 6% on C", "0.32: down, filled, 64% on W, 31% on S, 6% on C", "2.29: down, empty, 71% on W, 27% on S"], "r²SCAN+rVV10 with spin–orbit coupling": ["0.16: filled", "0.20: filled", "1.06: filled", "1.52: empty", "1.59: empty"]}, "charge_correction_eV": 0.78, "nearest_atoms": ["C 0.00 0.02 0.73", "W 0.01 -1.80 0.00", "W 1.63 0.87 0.05", "W -1.64 0.88 0.06", "S 1.57 2.66 -1.54", "S -1.57 -2.70 -1.56", "S -1.57 2.67 -1.54", "S -1.54 -2.72 1.56", "S 1.54 -2.72 1.56", "S 1.58 -2.70 -1.57", "S 1.57 2.70 1.59", "S -3.15 -0.02 -1.55", "S -1.57 2.71 1.59", "S 3.15 -0.03 -1.56", "S 3.17 -0.01 1.60", "S -3.17 -0.02 1.61", "W 0.00 3.60 0.02"]}], "run_times": ["r²SCAN+rVV10 single point in our DFT code (48 atoms): 13 s on 4 vCPUs (AMD EPYC).", "r²SCAN+rVV10 rough relaxations of the search, up to eight in turn, in our DFT code, 15 runs (47 atoms): 58 to 1,166 s each on 4 vCPUs (AMD EPYC, Intel Xeon).", "relaxations with a learned potential, and not DFT (47 atoms): 10 s on one shared H100.", "relaxations with the learned potential PET-MAD, and not DFT (47 atoms): 107 s on 16 vCPUs (AMD EPYC).", "r²SCAN+rVV10 single point in our DFT code, 7 runs (107 to 108 atoms): 21 to 129 s each on 16 vCPUs (AMD EPYC, Intel Xeon).", "r²SCAN+rVV10 relaxation in our DFT code, 8 runs (107 atoms): 49 to 323 s each on 16 vCPUs (AMD EPYC, Intel Xeon).", "HSE06 single point in our DFT code (108 atoms): 15 s on one H200.", "HSE06 relaxation in our DFT code, 7 runs (107 atoms): 12 to 32 s each on one H100.", "HSE06 search for a lower electronic state in our DFT code, 5 runs (107 atoms): 30 to 58 s each on one H100.", "r²SCAN+rVV10 search for a lower electronic state in our DFT code, 6 runs (107 atoms): 233 to 524 s each on 16 vCPUs (AMD EPYC, Intel Xeon).", "screened hybrid single point in our DFT code (108 atoms): 20 s on one H200.", "screened hybrid single point with a search for a lower electronic state in our DFT code, 5 runs (107 atoms): 33 to 100 s each on one H100.", "rev-vdW-DF2 single point in our DFT code (108 atoms): 19 s on 16 vCPUs (AMD EPYC).", "rev-vdW-DF2 relaxation with a search for a lower electronic state in our DFT code, 5 runs (107 atoms): 45 to 314 s each on 16 vCPUs (AMD EPYC, Intel Xeon).", "r²SCAN+rVV10 spin–orbit single point in our DFT code (108 atoms): 9 s on one H200.", "r²SCAN+rVV10 spin–orbit single point with a search for a lower electronic state in our DFT code, 5 runs (107 atoms): 17 to 36 s each on one H100."]}